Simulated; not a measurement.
{"property": "migration barrier of a dopant or an impurity", "host": "MgO", "host_structure": "rock-salt", "guest": "Sn", "defect": "interstitial Sn", "charge": 4, "unpaired_electrons": 0, "choice_of_charge": "A rough first look in r²SCAN tried the charges +4, +2 and 0. This one was taken as the lowest of those over part of the gap. It needn't be the stable one at a given Fermi level.", "definition": "The highest point of the lowest path that was found on which the guest can travel without end in at least one direction, counted from the defect's lowest form (a form is a relaxed local minimum), at a fixed charge and spin. As for diffusion in equilibrium, the path needn't pass through that form, though a guest that starts there has to get out of it first. The guest may take a host atom's site while that atom stays beside it (within 3.3 Å for the lowest form, unless the path has a lower one, and about 4.7 Å on the way, or 0.3 Å more in the larger cell). It leaves out the energy to form the defect, and any trapping at others.", "method": "Plane-wave PAW DFT in our DFT code, on the host's r²SCAN lattice, with the supercell fixed and all atoms free. Forms were relaxed from many starts and joined by climbing-image elastic bands, in r²SCAN at 420 eV, in 128 sites with one mean-value k-point. The search then went on from its low forms and hops in 250 sites with the Γ point. In all it took 98 relaxations and 69 bands in r²SCAN. r²SCAN's barrier is from single points on the deciding structures, at 520 eV with one mean-value k-point. HSE06's adds to each of those the change from r²SCAN to HSE06 in the 128-site cell, where both relaxed the forms and the bands. HSE06 had no search of its own. The barrier has no spin polarisation. Single points at 420 eV, with the searches' k-points, then tested the lowest form and the highest saddle against r²SCAN's triplet and, if that lay under 2.5 eV above, against a start with opposite spins. Warnings about magnetism can come from those. A charged cell has a uniform background, and no correction, which would nearly cancel in a barrier. There is no zero-point, thermal, spin–orbit or added dispersion term.", "known_errors": "Against measured barriers of interstitials, r²SCAN missed 13 in covalent semiconductors, mostly silicon, by 0.11 eV on average (at worst 0.75 too low); 5 of H, Li and He in TiO₂, SnO₂ and In₂O₃ by 0.42 eV on average (at worst 1.15 too low); and 10 loosely measured ones, most in nitrides, by 0.43 eV on average (at worst 1.15 too low). HSE06 did about as well. None was of a halogen or in HfO₂, ZrO₂ or Al₂O₃, and a measured barrier can include trapping or be along a harder direction. The search can miss a lower form or path. A second one, with other random starts and twice the effort, moved 3 of 97 barriers by over 0.1 eV. VASP, on the same structures, came within 0.02 eV of 18 r²SCAN barriers of closed-shell defects in hosts with a gap, on average, and 0.11 at worst.", "migration_barrier_eV": {"r2SCAN": 3.37, "HSE06": 3.3}, "r2SCAN_barrier_is_for_travel": "in all three dimensions", "directions": {"about": "These are r²SCAN's as relaxed, and those by extent count from form A. Directions and planes are in the conventional cell, and stand for their equivalents, which together may span more dimensions than one path does. All but the lowest had a lighter search, and so are upper bounds.", "r2SCAN_barriers_by_extent_of_travel_eV": {"in all three dimensions": 3.37}}, "path": {"about": "Structures and energies here are r²SCAN's as relaxed, before the final single points, and energies count from form A. A letter stands for all of a form's copies by symmetry, and a hop may be taken either way. Up to five of the lowest forms are listed, with those on the path. Other atoms than those named may lie well off their sites.", "forms": {"A": {"r2SCAN_energy_eV": 0.0, "is": "Sn on a site of Mg, with a displaced Mg atom 4.7 Å from it. Nearest to the guest are 6 O at 2.04 to 2.09 Å."}, "B": {"r2SCAN_energy_eV": 0.1, "is": "Sn on a site of Mg, with a displaced Mg atom 3.5 Å from it. Nearest to the guest are 6 O at 2.04 to 2.08 Å."}, "C": {"r2SCAN_energy_eV": 1.65, "is": "Sn on a site of Mg, with a displaced Mg atom 2.4 Å from it. Nearest to the guest are 3 O at 1.98 Å, 3 O at 2.18 Å and 1 Mg at 2.42 Å."}, "D": {"r2SCAN_energy_eV": 3.25, "is": "Sn between the sites. Nearest to the guest are 2 O at 1.90 Å and 4 O at 2.15 to 2.16 Å."}}, "hops": [{"hop": 1, "between": ["C", "B"], "largest_moves": "Mg by 1.9 Å", "r2SCAN_energies_along_it_eV": [1.65, 1.62, 1.46, 1.07, 0.56, 0.26, 0.1]}, {"hop": 2, "between": ["B", "A"], "largest_moves": "Mg by 1.7 Å and Mg by 1.6 Å", "r2SCAN_energies_along_it_eV": [0.1, 0.28, 0.81, 1.01, 0.69, 0.18, 0.0]}, {"hop": 3, "between": ["D", "A"], "largest_moves": "Mg by 1.8 Å, Mg by 1.6 Å and Sn by 1.4 Å", "r2SCAN_energies_along_it_eV": [3.25, 3.37, 3.12, 2.49, 1.72, 1.67, 1.36, 0.43, 0.0], "is_the_highest": true}], "a_sequence_of_hops_that_repeats": [1, 2, 3, 3, 2, 1], "at_the_highest_saddle": "Nearest to the guest are 5 O at 1.90 to 2.23 Å."}, "r2SCAN_as_relaxed_by_sites_in_the_supercell_eV": {"128": 3.62, "250": 3.37, "128, for the larger cell's form and saddle": 3.65}, "structures": {"about": "The cells are the host's r²SCAN ones. The atoms are those within 4.5 Å of the guest, in Å from it, as r²SCAN relaxed them. The saddle needn't lie beside the lowest form.", "space_group": "Fm-3m (225)", "conventional_cell_ang": [[4.204, 0.0, 0.0], [0.0, 4.204, 0.0], [0.0, 0.0, 4.204]], "supercell_ang": [[0.0, 10.511, 10.511], [10.511, 0.0, 10.511], [10.511, 10.511, 0.0]], "lowest_form": ["Sn 0.00 0.00 0.00", "O 0.00 -0.04 2.04", "O 0.00 2.04 -0.04", "O -2.06 -0.05 -0.05", "O 2.06 -0.04 -0.04", "O 0.02 -0.03 -2.09", "O 0.02 -2.09 -0.03", "Mg 0.29 -1.99 -1.99", "Mg 0.00 2.12 2.12", "Mg 2.17 2.13 -0.04", "Mg 2.17 -0.04 2.13", "Mg -2.17 2.13 -0.04", "Mg -2.17 -0.04 2.13", "Mg 0.00 2.13 -2.21", "Mg 0.00 -2.21 2.13", "Mg -2.17 -2.20 -0.01", "Mg -2.17 -0.01 -2.20", "Mg 2.22 0.01 -2.20", "Mg 2.22 -2.20 0.01", "O -2.09 2.04 2.04", "O 2.09 2.04 2.04", "O -2.09 2.04 -2.13", "O -2.09 -2.13 2.04", "O 2.09 2.05 -2.13", "O 2.09 -2.13 2.05", "O -2.13 -2.12 -2.12", "O 2.18 -2.12 -2.12", "Mg 0.00 4.22 -0.05", "Mg 0.00 -0.05 4.22", "Mg -4.27 -0.04 -0.04", "Mg 4.27 -0.04 -0.04", "Mg 0.01 -4.31 -0.01", "Mg 0.01 -0.01 -4.31"], "highest_saddle": ["Sn 0.00 0.00 0.00", "O 1.10 -1.55 -0.10", "O -1.55 1.10 -0.10", "O 0.88 0.88 1.60", "O 0.77 0.77 -1.80", "O -1.08 -1.08 1.62", "Mg 1.73 1.73 -0.40", "Mg -1.76 -1.76 -0.12", "O -1.17 -1.17 -1.89", "Mg -1.45 0.99 2.10", "Mg 0.99 -1.45 2.10", "Mg -1.42 0.95 -2.25", "Mg 0.95 -1.42 -2.25", "O 0.70 3.19 -0.09", "O 3.19 0.70 -0.09", "Mg -1.35 3.11 -0.09", "Mg 3.11 -1.35 -0.09", "Mg 0.89 -3.53 -0.09", "Mg -3.53 0.89 -0.09", "Mg 3.05 0.81 1.98", "Mg 0.81 3.05 1.98", "O -3.54 -1.26 -0.08", "O -1.26 -3.54 -0.08", "O 2.98 -1.29 2.03", "O -1.29 2.98 2.03", "Mg 0.73 3.14 -2.23", "Mg 3.15 0.73 -2.23", "O -1.29 2.99 -2.20", "O 2.99 -1.29 -2.20", "O -3.42 0.85 2.02", "O 0.85 -3.42 2.02", "O -3.42 0.85 -2.20", "O 0.85 -3.42 -2.20", "Mg -3.50 -1.23 2.02", "Mg -1.23 -3.50 2.02", "Mg -3.48 -1.24 -2.20", "Mg -1.24 -3.48 -2.20", "O -1.24 0.83 4.06", "O 0.83 -1.24 4.06", "Mg 0.85 0.85 4.18", "O 2.83 2.83 -1.94", "O -1.24 0.83 -4.24", "O 0.83 -1.24 -4.24"]}, "warnings_in_any_run_including_those_set_aside": {"cutoff_below_recommended": "The cutoff of 420 eV is below the recommended 500 eV.", "neb_end_point": "The first end point is at least 1.577 eV higher than another geometry on the same side of the energy maximum, so the barrier from this end point is underestimated.", "barrier_in_doubt": "The path is highest at an end point, so it has no barrier, to the accuracy of force_tolerance."}, "run_times": ["a first look at one charge, with several r²SCAN relaxations side by side, in our DFT code (129 atoms): 265 s on 16 vCPUs (AMD EPYC).", "a stretch of the search, which is many r²SCAN relaxations and elastic bands, in our DFT code, 3 runs (129 to 251 atoms): 1,301 to 6,455 s each on 16 vCPUs (AMD EPYC).", "r²SCAN single point, in our DFT code, 2 runs (129 atoms): 27 to 33 s each on 16 vCPUs (AMD EPYC).", "r²SCAN single point, at the higher cutoff and on the finer mesh, in our DFT code, 3 runs (251 atoms): 62 to 73 s each on 16 vCPUs (AMD EPYC).", "relaxations in r²SCAN and then in HSE06, in our DFT code, 2 runs (129 atoms): 124 to 126 s each on 16 vCPUs (AMD EPYC).", "elastic bands in r²SCAN and then in HSE06, with their ends' relaxations, in our DFT code (129 atoms): 838 s on 16 vCPUs (AMD EPYC).", "HSE06 single point, in our DFT code (129 atoms): 104 s on 16 vCPUs (AMD EPYC).", "r²SCAN single points that test a closed shell against spin-polarised states, in our DFT code, 3 runs (129 to 251 atoms): 69 to 158 s each on 16 vCPUs (AMD EPYC)."]}